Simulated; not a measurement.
{"formula": "MgNiSn", "space_group": "P4/nmm", "property": "band gap", "method": {"name": "HSE06, without phonons or spin–orbit coupling", "program": "dft", "known_error": "In our tests HSE06 closed several narrow gaps, of up to 0.3 eV, and an optical one of 0.75 eV. A zero can also be false where the real crystal has a lower symmetry."}, "caution": "The crystal's structure or ground state is in some doubt; see the notes after the results.", "structure": {"origin_choice": 2, "cell": {"a": 4.229, "c": 6.188}, "sites": [["Mg", "2c", 0.25, 0.25, 0.2794], ["Ni", "2a", 0.75, 0.25, 0], ["Sn", "2c", 0.25, 0.25, 0.7564]], "relaxed_in": "r²SCAN", "starting_structure": "a calculated one from the Alexandria database"}, "values": {"band_gap_eV": 0.0, "band_gap_with_spin_orbit_eV": null}, "ground_state": {"method": "r²SCAN", "program": "dft", "energy_above_hull_meV_per_atom": 49, "band_gap_eV": 0.0, "band_gap_with_spin_orbit_eV": 0.0, "magnetic_order": "none"}, "notes_on_the_results": {"notes": ["HSE06 with spin–orbit coupling wasn't run, since so plain a metal would have no gap with it either.", "The remaining notes are on the crystal's structure and ground state.", "The crystal lies 49 meV per atom above another structure of this formula, one from Alexandria in space group Pnma."]}, "run_times": {"this_property": ["HSE06 single point with band energies (6 atoms, 245 k-points, bands at 9 k-points): 28 s on 16 vCPUs (Intel Xeon)."]}}